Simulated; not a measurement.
{"series": "A free film of tetragonal (P4₂/nmc) HfO2 with (001) faces, 8 layers of cations thick, at its crystal's own lattice, with both faces ended alike", "what_changes": "the ending", "about": "These values are gathered from the members' own records, and the series may have further members that aren't given here. A pair of members is compared in the methods that have both. The methods disagree on it if two put it in opposite orders, each by more than any stated margin, and it's otherwise too close to tell if one is within that margin. Signs are counted likewise. A percentage is null where the mean size is within the margin. Agreement between methods doesn't show that they're right.", "quantities": [{"quantity": "the film's gap, in eV", "methods_and_checks": [{"for": ["bare"], "about": "Single points, in VASP unless another code is named, on r²SCAN+rVV10 structures that the learned potential PET-MAD searched, at 0 K with static nuclei. One-shot HSE06 is HSE06's energy and levels on r²SCAN+rVV10's orbitals, without self-consistency. The crystals' ionisation energies in HSE06, one-shot or self-consistent, against 9 from photoemission on oxides and GaN: 7% off on average (our mark is 10%), and 3 are too large in size; the changes between them are 71% off (mark 50%), and 24 of 27 go the right way. This missed our marks. A search with twice the effort, from another seed, found a lower form, by over 0.02 J/m², in 0 of 40 bare films that keep their phase. The largest gain was 0.00 J/m², or 0% of their mean surface energy. The records give the forms so found, but a film with no such start may have missed as much. One-shot gaps are wider than self-consistent ones by 10% in TiO2, 32% in CeO2, and within 5% of them in our other compounds that had both."}, {"for": ["2 × (H2O taken up) on each face"], "about": "Single points, in VASP unless another code is named, on r²SCAN+rVV10 structures that the learned potential PET-MAD searched, at 0 K with static nuclei. One-shot HSE06 is HSE06's energy and levels on r²SCAN+rVV10's orbitals, without self-consistency. The crystals' ionisation energies in HSE06, one-shot or self-consistent, against 9 from photoemission on oxides and GaN: 7% off on average (our mark is 10%), and 3 are too large in size; the changes between them are 71% off (mark 50%), and 24 of 27 go the right way. This missed our marks. A search with twice the effort, from another seed, found a lower form, by over 0.02 J/m², in 3 of 34 films with an ending or moved ions that keep their phase. The largest gain was 0.09 J/m², or 8% of their mean surface energy. The records give the forms so found, but a film with no such start may have missed as much. With hydrogen on the faces, the levels depend on which of several nearly tied arrangements is lowest. In 33 of our first 94 watered films with several forms, those within 0.1 eV of each other differed by over 0.5 eV in the vacuum's step, and by up to 1.9 eV, or 30% of an ionisation energy. One-shot gaps are wider than self-consistent ones by 10% in TiO2, 32% in CeO2, and within 5% of them in our other compounds that had both."}, {"for": ["2 × (O replaced by 2 F) on each face"], "about": "Single points, in VASP unless another code is named, on r²SCAN+rVV10 structures that the learned potential PET-MAD searched, at 0 K with static nuclei. One-shot HSE06 is HSE06's energy and levels on r²SCAN+rVV10's orbitals, without self-consistency. The crystals' ionisation energies in HSE06, one-shot or self-consistent, against 9 from photoemission on oxides and GaN: 7% off on average (our mark is 10%), and 3 are too large in size; the changes between them are 71% off (mark 50%), and 24 of 27 go the right way. This missed our marks. A search with twice the effort, from another seed, found a lower form, by over 0.02 J/m², in 3 of 34 films with an ending or moved ions that keep their phase. The largest gain was 0.09 J/m², or 8% of their mean surface energy. The records give the forms so found, but a film with no such start may have missed as much. One-shot gaps are wider than self-consistent ones by 10% in TiO2, 32% in CeO2, and within 5% of them in our other compounds that had both."}], "members": [{"member": "bare", "r²SCAN+rVV10": 4.21, "one-shot HSE06": 5.48, "HSE06": 5.36}, {"member": "2 × (H2O taken up) on each face", "note": "A film that we count as having left this phase is 0.74 J/m² lower in r²SCAN+rVV10. Any faces with which it leaves its phase are passed over, so its faces needn't be those that it has at other thicknesses.", "r²SCAN+rVV10": 4.78, "one-shot HSE06": 6.08, "HSE06": 5.97}, {"member": "2 × (O replaced by 2 F) on each face", "note": "A film that we count as having left this phase is 0.46 J/m² lower in r²SCAN+rVV10. Any faces with which it leaves its phase are passed over, so its faces needn't be those that it has at other thicknesses.", "r²SCAN+rVV10": 4.69, "one-shot HSE06": 5.98, "HSE06": 5.8}], "agreement": {"margin": 0.05, "all methods": {"on_each_member's_sign": {"agree": 3, "disagree": 0}, "on_each_pair's_order": {"agree": 3, "disagree": 0}}, "one-shot HSE06 against r²SCAN+rVV10": {"on_each_member's_sign": {"agree": 3, "disagree": 0}, "on_each_pair's_order": {"agree": 3, "disagree": 0}, "mean_difference": 1.29, "mean_absolute_difference_as_percent_of_the_mean_size": 28.2, "mean_absolute_difference_in_changes_between_members_as_percent_of_their_mean_size": 5.3}, "HSE06 against r²SCAN+rVV10": {"on_each_member's_sign": {"agree": 3, "disagree": 0}, "on_each_pair's_order": {"agree": 3, "disagree": 0}, "mean_difference": 1.15, "mean_absolute_difference_as_percent_of_the_mean_size": 25.2, "mean_absolute_difference_in_changes_between_members_as_percent_of_their_mean_size": 14.0}}}, {"quantity": "the crystal's ionisation energy through the film's faces, as their mean, in eV", "methods_and_checks": [{"for": ["bare"], "about": "Single points, in VASP unless another code is named, on r²SCAN+rVV10 structures that the learned potential PET-MAD searched, at 0 K with static nuclei. One-shot HSE06 is HSE06's energy and levels on r²SCAN+rVV10's orbitals, without self-consistency. The crystals' ionisation energies in HSE06, one-shot or self-consistent, against 9 from photoemission on oxides and GaN: 7% off on average (our mark is 10%), and 3 are too large in size; the changes between them are 71% off (mark 50%), and 24 of 27 go the right way. This missed our marks. A search with twice the effort, from another seed, found a lower form, by over 0.02 J/m², in 0 of 40 bare films that keep their phase. The largest gain was 0.00 J/m², or 0% of their mean surface energy. The records give the forms so found, but a film with no such start may have missed as much. One-shot gaps are wider than self-consistent ones by 10% in TiO2, 32% in CeO2, and within 5% of them in our other compounds that had both."}, {"for": ["2 × (H2O taken up) on each face"], "about": "Single points, in VASP unless another code is named, on r²SCAN+rVV10 structures that the learned potential PET-MAD searched, at 0 K with static nuclei. One-shot HSE06 is HSE06's energy and levels on r²SCAN+rVV10's orbitals, without self-consistency. The crystals' ionisation energies in HSE06, one-shot or self-consistent, against 9 from photoemission on oxides and GaN: 7% off on average (our mark is 10%), and 3 are too large in size; the changes between them are 71% off (mark 50%), and 24 of 27 go the right way. This missed our marks. A search with twice the effort, from another seed, found a lower form, by over 0.02 J/m², in 3 of 34 films with an ending or moved ions that keep their phase. The largest gain was 0.09 J/m², or 8% of their mean surface energy. The records give the forms so found, but a film with no such start may have missed as much. With hydrogen on the faces, the levels depend on which of several nearly tied arrangements is lowest. In 33 of our first 94 watered films with several forms, those within 0.1 eV of each other differed by over 0.5 eV in the vacuum's step, and by up to 1.9 eV, or 30% of an ionisation energy. One-shot gaps are wider than self-consistent ones by 10% in TiO2, 32% in CeO2, and within 5% of them in our other compounds that had both."}, {"for": ["2 × (O replaced by 2 F) on each face"], "about": "Single points, in VASP unless another code is named, on r²SCAN+rVV10 structures that the learned potential PET-MAD searched, at 0 K with static nuclei. One-shot HSE06 is HSE06's energy and levels on r²SCAN+rVV10's orbitals, without self-consistency. The crystals' ionisation energies in HSE06, one-shot or self-consistent, against 9 from photoemission on oxides and GaN: 7% off on average (our mark is 10%), and 3 are too large in size; the changes between them are 71% off (mark 50%), and 24 of 27 go the right way. This missed our marks. A search with twice the effort, from another seed, found a lower form, by over 0.02 J/m², in 3 of 34 films with an ending or moved ions that keep their phase. The largest gain was 0.09 J/m², or 8% of their mean surface energy. The records give the forms so found, but a film with no such start may have missed as much. One-shot gaps are wider than self-consistent ones by 10% in TiO2, 32% in CeO2, and within 5% of them in our other compounds that had both."}], "members": [{"member": "bare", "r²SCAN+rVV10": 8.35, "one-shot HSE06": 9.06, "HSE06": 9.09}, {"member": "2 × (H2O taken up) on each face", "note": "A film that we count as having left this phase is 0.74 J/m² lower in r²SCAN+rVV10. Any faces with which it leaves its phase are passed over, so its faces needn't be those that it has at other thicknesses.", "r²SCAN+rVV10": 6.76, "one-shot HSE06": 7.47, "HSE06": 7.46}, {"member": "2 × (O replaced by 2 F) on each face", "note": "A film that we count as having left this phase is 0.46 J/m² lower in r²SCAN+rVV10. Any faces with which it leaves its phase are passed over, so its faces needn't be those that it has at other thicknesses.", "r²SCAN+rVV10": 8.78, "one-shot HSE06": 9.49, "HSE06": 9.59}], "agreement": {"margin": 0.05, "all methods": {"on_each_member's_sign": {"agree": 3, "disagree": 0}, "on_each_pair's_order": {"agree": 3, "disagree": 0}}, "one-shot HSE06 against r²SCAN+rVV10": {"on_each_member's_sign": {"agree": 3, "disagree": 0}, "on_each_pair's_order": {"agree": 3, "disagree": 0}, "mean_difference": 0.71, "mean_absolute_difference_as_percent_of_the_mean_size": 8.9, "mean_absolute_difference_in_changes_between_members_as_percent_of_their_mean_size": 0.0}, "HSE06 against r²SCAN+rVV10": {"on_each_member's_sign": {"agree": 3, "disagree": 0}, "on_each_pair's_order": {"agree": 3, "disagree": 0}, "mean_difference": 0.75, "mean_absolute_difference_as_percent_of_the_mean_size": 9.4, "mean_absolute_difference_in_changes_between_members_as_percent_of_their_mean_size": 5.4}}}, {"quantity": "the mean surface stress, in N/m", "methods_and_checks": [{"for": ["bare"], "about": "Single points, in VASP unless another code is named, on r²SCAN+rVV10 structures that the learned potential PET-MAD searched, at 0 K with static nuclei. One-shot HSE06 is HSE06's energy and levels on r²SCAN+rVV10's orbitals, without self-consistency. It hasn't been checked against measurements. A search with twice the effort, from another seed, found a lower form, by over 0.02 J/m², in 0 of 40 bare films that keep their phase. The largest gain was 0.00 J/m², or 0% of their mean surface energy. The records give the forms so found, but a film with no such start may have missed as much."}, {"for": ["2 × (H2O taken up) on each face", "2 × (O replaced by 2 F) on each face"], "about": "Single points, in VASP unless another code is named, on r²SCAN+rVV10 structures that the learned potential PET-MAD searched, at 0 K with static nuclei. One-shot HSE06 is HSE06's energy and levels on r²SCAN+rVV10's orbitals, without self-consistency. It hasn't been checked against measurements. A search with twice the effort, from another seed, found a lower form, by over 0.02 J/m², in 3 of 34 films with an ending or moved ions that keep their phase. The largest gain was 0.09 J/m², or 8% of their mean surface energy. The records give the forms so found, but a film with no such start may have missed as much."}], "members": [{"member": "bare", "r²SCAN+rVV10": 2.15}, {"member": "2 × (H2O taken up) on each face", "note": "A film that we count as having left this phase is 0.74 J/m² lower in r²SCAN+rVV10. Any faces with which it leaves its phase are passed over, so its faces needn't be those that it has at other thicknesses.", "r²SCAN+rVV10": -2.2}, {"member": "2 × (O replaced by 2 F) on each face", "note": "A film that we count as having left this phase is 0.46 J/m² lower in r²SCAN+rVV10. Any faces with which it leaves its phase are passed over, so its faces needn't be those that it has at other thicknesses.", "r²SCAN+rVV10": -2.04}]}]}